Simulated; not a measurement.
{"formula": "Na3MnNp2N6", "space_group": "C2/m", "property": "refractive index and optical absorption", "method": {"name": "r²SCAN by independent particles, moved to HSE06's gap, without excitons, local fields, phonons or spin–orbit coupling", "program": "dft", "known_error": "We have no test on magnets, and in our tests on 54 other crystals with direct gaps over 1.2 eV, it missed the refractive index measured below the gap by 3% on average."}, "notes": ["Spin–orbit coupling, which is left out, splits a partly filled f shell, and may change the gap and this spectrum markedly.", "The onsets share the error of HSE06's gap. We have no test on such magnets, and in our tests on four magnetic dioxides of actinides HSE06 missed the measured gap by 0.3 eV on average.", "The remaining notes are on the crystal's structure and ground state.", "One of its competing phases is an azide, and r²SCAN makes azides too stable beside N₂. So an azide can seem stable though the real one would release energy by giving off N₂.", "A partly filled 5f shell has several states in r²SCAN, and a calculation can end in one that is up to 0.1 eV per atom above the lowest, with another gap and another ranking of the magnetic orders.", "The ground state's moments on neptunium are the spins alone, without the orbital moments that spin–orbit coupling brings. The real moments on neptunium, and their order, may be quite different, or they may vanish.", "r²SCAN puts the filled 5f levels of neptunium too high and the empty ones too low, so the real gap may be much wider than r²SCAN's.", "r²SCAN can choose the wrong magnetic order, or give one to a crystal that really has none."], "caution": "Some of these results are doubtful; see the notes after them.", "values": {"refractive_index_at_long_wavelengths": 2.6, "electronic_permittivity": 6.78, "refractive_index_at_589_nm": 2.88, "refractive_index_at_589_nm_by_polarisation": {"nearly perpendicular to the ab plane": 2.27, "along b": 2.9, "at 8° from a": 3.36}, "birefringence_at_long_wavelengths": 0.805, "birefringence_at_589_nm": 1.083, "abbe_number": null, "onset_of_direct_absorption_at_1_per_μm_eV": 2.38, "onset_above_band_gap_eV": 0.44, "onset_of_direct_absorption_at_10_per_μm_eV": 2.76, "direct_absorption_at_589_nm_per_μm": 0.045, "efficiency_of_an_ideal_solar_cell_0.5_μm_thick_by_direct_absorption_percent": 12.6}, "structure": {"cell": {"a": 5.514, "b": 10.4, "c": 5.786, "beta": 105.08}, "sites": [["Na", "2a", 0, 0, 0], ["Na", "4g", 0, 0.3434, 0], ["Mn", "2d", 0, 0.5, 0.5], ["Np", "4h", 0, 0.1636, 0.5], ["N", "4i", 0.239, 0, 0.6832], ["N", "8j", 0.2453, 0.1683, 0.3052]], "relaxed_in": "r²SCAN", "starting_structure": "a calculated one from the Alexandria database"}, "ground_state": {"method": "r²SCAN", "program": "dft", "energy_above_hull_meV_per_atom": 27, "magnetic_order": "antiferromagnetic"}, "notes_on_the_results": {"notes": ["Every transition is moved up by 1.27 eV, which makes the least direct gap 2.00 eV, as in HSE06. The band gap in HSE06 is 1.94 eV, and without phonons nothing is absorbed between the two.", "The transition across r²SCAN's least direct gap is forbidden or nearly so: its Kane energy 2|p|²/m is under 0.01 eV. The first transition at that point whose mean Kane energy is 1 eV or more lies 2.81 eV higher.", "Direct absorption that is under 1 per μm, but can still matter in a thick piece, begins at the least direct gap of 2.00 eV.", "Some polarisation reaches 1 per μm at 2.31 eV, and at 2.71 eV all of them do, a spread of 0.40 eV. The first polarisation lies at 20° from a and the last perpendicular to the ab plane, 68° apart.", "Light of 589 nm lies above the direct gap, so the index there is the real part of a complex one, which we haven't tested and which can change fast with the wavelength. The mean index rises by 0.2543 from 656 to 486 nm, for an Abbe number of 7.4, which doesn't count, since the crystal absorbs at or near those wavelengths.", "Sunlight (AM1.5G) offers 16.0 mA/cm² above the band gap of 1.94 eV, of which a film 500 nm thick on a mirror, with no reflection at its front, absorbs 8.5 by direct transitions. With only the radiative loss of a perfect absorber with that gap, a film's efficiency would be 12.6%. That is as uncertain as the absorption near the edge.", "The shift exceeds the gap that it corrects, so the strength of the absorption near the edge is uncertain. Where that absorption is strong, the index is uncertain too, even at long wavelengths. In a magnet one shift for all transitions is crude, and those within an ion's own shell, which colour many such crystals, are missing. With Np, spin–orbit coupling could lower the edge by anything from almost nothing to about 1.2 eV, and no value from this spectrum is corrected for that. If p, d or f levels of Np form a band edge, spin–orbit coupling mixes them, which can brighten a weak or forbidden transition, though not one that parity forbids, and can shrink the spread between polarisations. r²SCAN misplaces the f levels of Np, so the transitions from or to them are unreliable."]}, "run_times": {"this_property": ["HSE06 single point with band energies, 2 runs (24 atoms, 20 k-points, bands at 6 k-points, spin-polarised): 7.2 to 8.6 min each on 16 vCPUs (Intel Xeon).", "PBEsol+U single point, 2 runs (24 atoms, 12 k-points, spin-polarised): 23 to 35 s each on 4 vCPUs (Intel Xeon).", "PBEsol+U search for the lowest filling of the orbitals (24 atoms, 12 k-points, spin-polarised, light settings): 47 s on 4 vCPUs (Intel Xeon).", "r²SCAN single point with independent-particle optics, 2 runs (24 atoms, 144 k-points, spin-polarised): 2.4 min (1 k-point for the optics, 89 empty bands) and 33 min (128 empty bands, k·p interpolation between the k-points) on 16 vCPUs (Intel Xeon).", "Together these used 14 vCPU-hours."]}}